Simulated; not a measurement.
{"formula": "SrCaCuGe3", "space_group": "Fmmm", "property": "plasma frequency and Fermi velocity", "method": {"name": "r²SCAN", "program": "The DFT code and BoltzTraP2 26.3.1", "known_error": "In our tests on 28 metals, its plasma frequencies missed the measured ones by 13% in the median and were mostly too high, most of all in the magnets Fe and FeSn, at 1.7 and 2.6 times the measured."}, "notes": ["BoltzTraP2 interpolated the bands from 152 irreducible k-points. The sums over the Fermi surface are at 300 K, without spin–orbit coupling. The plasma frequency is Drude's, unscreened. All electrons are taken to have one mean free path λ, which isn't calculated. Correlations that make electrons heavier are left out."], "values": {"plasma_frequency_eV": 1.83, "rms_fermi_velocity_1e5_m_per_s": 4.73, "resistivity_times_mean_free_path_1e-16_ohm_m2": 71.1, "lowest_plasma_frequency_eV": 1.46, "highest_plasma_frequency_eV": 2.2, "resistivity_times_mean_free_path_along_best_axis_1e-16_ohm_m2": 50.5, "resistivity_times_mean_free_path_along_worst_axis_1e-16_ohm_m2": 115}, "structure": {"cell": {"a": 8.336, "b": 9.018, "c": 14.506}, "sites": [["Sr", "8f", 0.25, 0.25, 0.25], ["Ca", "8h", 0, 0.2421, 0], ["Cu", "8i", 0, 0, 0.3332], ["Ge", "8i", 0, 0, 0.168], ["Ge", "16n", 0.2409, 0, 0.4164]], "relaxed_in": "r²SCAN", "starting_structure": "a calculated one from the Open Quantum Materials Database"}, "ground_state": {"method": "r²SCAN", "program": "dft", "energy_above_hull_meV_per_atom": 13, "magnetic_order": "none"}, "notes_on_the_results": {"notes": ["The plasma frequency is 2.20 eV along a, 1.75 along c and 1.46 along b, with a root mean square of 1.83. On their own k-mesh, these sums have 0.13 states per eV and atom at the Fermi level.", "The resistivity times λ is 50.5 × 10⁻¹⁶ Ω m² along a, 72.9 along c and 115 along b, with a harmonic mean of 71.1.", "The remaining notes are on the crystal's structure and ground state.", "Another structure of this formula, one from OQMD in space group Fmmm too but with its atoms arranged differently, lies 12 meV per atom below the crystal."]}, "run_times": {"this_property": ["r²SCAN single point with band energies, 3 runs (12 atoms, 189 k-points): from 15 s (bands at 152 k-points) to 41 s (bands at 320 k-points) on 16 vCPUs, summing to 73 s.", "BoltzTraP2, band interpolation and Boltzmann transport, 2 runs (12 atoms): 2 s (5 bands, 62 irreducible k-points) and 5 s (6 bands, 152 irreducible k-points) on 4 vCPUs (Intel Xeon).", "Together these used 20 vCPU-minutes."]}}